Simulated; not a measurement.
{"formula": "Na2YHgF8", "space_group": "P-1", "property": "effective masses", "method": {"name": "r²SCAN without spin–orbit coupling or phonons, as the bare bands' conductivity masses, averaged over each edge's carriers at 300 K", "program": "The DFT code and BoltzTraP2 26.3.1"}, "notes": ["A carrier's mass is the harmonic mean over directions.", "The distance to the next band is the least at one k-point, among the states within 0.1 eV of the edge.", "Spin–orbit coupling on its heavy atoms can change the masses markedly.", "The moments are held in their order, which a real crystal may have lost at 300 K. Another order, even of nearly the same energy, can halve or double a heavy mass.", "Values are capped at 50 mₑ. A heavier mass is only rough, and the interpolation's noise can make it far too light.", "The remaining notes are on the crystal's structure and ground state.", "r²SCAN can choose the wrong magnetic order, or give one to a crystal that really has none."], "caution": "Some of these results are doubtful; see the notes after them.", "structure": {"cell": {"a": 3.815, "b": 5.432, "c": 7.742, "alpha": 86.8, "beta": 90.1, "gamma": 87.43}, "sites": [["Na", "2i", 0.4987, 0.503, 0.2469], ["Y", "1a", 0, 0, 0], ["Hg", "1b", 0, 0, 0.5], ["F", "2i", 0.0205, 0.2621, 0.7741], ["F", "2i", 0.0334, 0.2091, 0.2623], ["F", "2i", 0.4381, 0.7593, 0.4887], ["F", "2i", 0.4983, 0.7703, 0.9759]], "relaxed_in": "r²SCAN", "starting_structure": "a calculated one from the Alexandria database"}, "values": {"electron_mass_mₑ": "over 50", "electron_masses_by_direction_mₑ": {"along a": 22, "at 22° from the normal to the ac plane": "over 50", "at 12° from [011]": "over 50"}, "electron_density_of_states_mass_mₑ": 23, "effective_density_of_conduction_states_at_300_K_per_cm3": 2.8e+21, "distance_to_the_next_conduction_band_of_its_spin_eV": 3.76, "hole_mass_mₑ": 26, "hole_masses_by_direction_mₑ": {"at 5° from a": 12, "at 8° from [01−1]": 49, "at 16° from [011]": "over 50"}, "hole_density_of_states_mass_mₑ": 11, "effective_density_of_valence_states_at_300_K_per_cm3": 9.5e+20, "distance_to_the_next_valence_band_of_its_spin_eV": 0.14}, "ground_state": {"method": "r²SCAN", "program": "dft", "energy_above_hull_meV_per_atom": 47, "magnetic_order": "antiferromagnetic", "kind_of_order_is_decided_in_this_method": false}, "notes_on_the_results": {"notes": ["Electrons: 21.8 mₑ along a, 360 at 22° from the normal to the ac plane and 980 at 12° from [011], with a harmonic mean of 61. Their density-of-states mass, with all bands and valleys, is 23.2 mₑ. At the edge's own wavevector, the next band of its spin lies 5.52 eV higher. Among the states within 0.1 eV of the edge, that vertical distance falls to about 3.76 eV.", "Holes: 11.5 mₑ at 5° from a, 49.3 at 8° from [01−1] and 150 at 16° from [011], with a harmonic mean of 26.3. Their density-of-states mass, with all bands and valleys, is 11.3 mₑ. At the edge's own wavevector, the next band of its spin lies 0.19 eV lower. Among the states within 0.1 eV of the edge, that vertical distance falls to about 0.14 eV.", "The gap of these bands, 0.89 eV, is well under HSE06's, 2.15, so their edges may be other states than the real ones, or have other shapes.", "The magnetic cell is twice as large as the crystal's primitive cell. That folds the bands, so the next band can be the same one, brought from another wavevector.", "The remaining notes are on the crystal's structure and ground state.", "The magnetic order is undecided, since the lowest states are too close to rank with confidence.", "The gap depends on the order: in r²SCAN and on the same k-points, another state, with a net moment of 1.0 μB per formula unit, has a gap that is 0.10 eV narrower.", "At its size, the gap in r²SCAN is typically 20 to 40% too narrow, by our tests, and can be under half the real one."], "on_the_method": {"known_error": "We have no test on magnets or on bands as narrow as its electrons' and holes', whose masses depend strongly on the functional, and whose real carriers often hop as small polarons."}}, "run_times": {"this_property": ["r²SCAN single point with band energies, 5 runs (24 atoms, 120 k-points, spin-polarised): from 37 s (bands at 1 k-point) to 94 s (bands at 320 k-points) on 16 vCPUs, summing to 5.0 min.", "BoltzTraP2, band interpolation and Boltzmann transport (24 atoms, 16 bands, 97 irreducible k-points): 5 s on 4 vCPUs (Intel Xeon).", "Together these used 81 vCPU-minutes."]}}